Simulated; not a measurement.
{"material": "amorphous Si₄₄B₃₇P₁₉ oxide", "family": "silicate glasses and oxynitrides", "design": {"base": "Si", "second": "P", "second_percent": 19, "third": "B", "third_percent": 37, "fourth": null, "fourth_percent": 0, "nitrogen": 0}, "nominal_atomic_percent": {"B": 12.71, "O": 65.64, "P": 6.53, "Si": 15.12}, "method": "One cell of this glass, which learned potentials quenched from the melt and DFT then relaxed. One cell's values scatter about the glass's. Springs kept the hot anions from pairing. So fast a quench leaves more disorder than a real glass has, and the composition may really crystallise or unmix. VASP then calculated the cells in r²SCAN+rVV10 at one k-point, without spin. A learned potential proposes how the ions follow a strain or a field, and directions in which it slides are pinned. That can leave one cell's modulus a fifth too high. The moduli are Voigt's averages, an upper bound. Neighbours are counted within 1.32 times the cation's usual distance to its three nearest anions, and their means are over the cations. The mean bond length averages each kind of bond's median. The formation energy is from the elements' crystals and molecules, with no correction. The electrons' responses are plain r²SCAN's. The spectrum is of independent electrons on a finer mesh, with the empty bands raised by HSE06's shift. Tauc's line is fitted where α is 30,000 to 200,000 per cm, and no gap is given where it ends well below the cells' lowest transitions. The index is at 633 nm, from ε∞ in a finite field, with that spectrum's dispersion.", "check_against_measurements": {"summary": "Against measurements on dense films and bulk glasses of oxides and oxynitrides, this method's mean error, and its root-mean-square error in a change, were: density 1% low and 5% (45 cases); Young's modulus 18% low and 21% (29 cases); index 1% high and 3% (34 cases); dielectric constant κ 3% low and 37% (76 cases); Tauc gap 13% low and 23% (31 cases, and 1 with no value). Over amorphous materials of all sorts, they were 1% high and 2% for 50 bond lengths, and 1% high and 13% for 53 coordination numbers. No formation energy or thermal conductivity was compared.", "properties": {"density": {"bar": "met", "least_change_taken_as_resolved": "12%"}, "Young's modulus": {"bar": "missed, with an error in a change of 21% (23% among films), against a bar of 11% and 64% for predicting no change", "least_change_taken_as_resolved": "26%"}, "refractive index": {"bar": "missed, with an error in a change of 4.1% among films, against a bar of 3.5% and 19% for predicting no change", "least_change_taken_as_resolved": "7%"}, "dielectric constant κ": {"bar": "missed, with an error in a change of 37% (45% among films), against a bar of 15% and 90% for predicting no change", "least_change_taken_as_resolved": "57%"}, "Tauc gap": {"bar": "missed, with an error in a change of 23%, against a bar of 9% and 39% for predicting no change", "least_change_taken_as_resolved": "26%"}, "mean bond length": {"bar": "missed, with an error in a change of 2.7% among films, against a bar of 2% and 22% for predicting no change", "least_change_taken_as_resolved": "4%"}, "mean coordination number": {"bar": "missed, with an error in a change of 13% (15% among films), against a bar of 10% and 69% for predicting no change", "least_change_taken_as_resolved": "17%"}}}, "atoms_in_the_cell": {"B": 12, "O": 63, "P": 6, "Si": 15}, "density_g_per_cm3": 2.013, "youngs_modulus_gpa": 38.324, "mean_coordination": 3.636, "mean_bond_length_angstrom": 1.531, "formation_energy_ev_per_atom": -2.676, "static_dielectric_constant": 3.524, "refractive_index": 1.441, "tauc_gap_ev": 7.851, "bulk_modulus_gpa": 23.79, "shear_modulus_gpa": 15.56, "electronic_dielectric_constant": 2.056, "hse06_gap_between_levels_at_gamma_ev": 7.037, "failures": [], "structure_from_the_learned_potential": {"cubic_cell_side_angstrom": 11.275, "positions_angstrom": {"B": [[5.915, 7.232, 8.815], [8.135, 8.772, 5.003], [0.93, 10.008, 4.702], [5.187, 10.684, 5.541], [4.863, 6.319, 10.729], [0.919, 7.531, 10.479], [3.817, 1.093, 6.358], [4.36, 5.454, 8.578], [5.826, 2.099, 0.705], [8.997, 4.788, 6.518], [8.736, 5.594, 1.819], [2.647, 10.067, 0.645]], "O": [[1.731, 9.755, 1.622], [3.365, 2.352, 6.516], [6.98, 8.46, 4.337], [1.668, 4.102, 9.741], [0.131, 5.745, 8.512], [8.41, 3.337, 10.994], [6.12, 2.166, 10.641], [3.716, 4.589, 7.751], [0.918, 0.776, 8.113], [5.505, 0.918, 1.304], [10.799, 11.003, 1.22], [5.733, 3.526, 6.431], [10.525, 4.322, 10.381], [7.87, 2.033, 6.017], [2.255, 10.188, 10.584], [11.254, 8.495, 10.62], [10.535, 1.697, 9.802], [6.229, 10.217, 10.885], [2.259, 6.328, 5.099], [6.226, 9.778, 2.167], [10.52, 10.5, 8.988], [0.441, 10.619, 3.567], [0.683, 6.239, 10.858], [1.755, 9.567, 8.219], [3.205, 5.646, 2.902], [6.61, 3.106, 3.949], [8.149, 4.492, 2.338], [9.036, 6.696, 2.55], [9.929, 7.984, 8.473], [10.868, 8.652, 2.236], [4.197, 5.42, 9.939], [7.435, 10.55, 8.503], [8.156, 9.226, 6.285], [6.753, 8.104, 8.216], [8.181, 0.644, 10.602], [0.391, 7.448, 6.6], [8.397, 5.313, 9.335], [3.148, 0.038, 6.923], [5.826, 7.131, 10.188], [3.822, 4.494, 5.016], [3.934, 10.155, 0.993], [9.554, 3.699, 7.152], [9.828, 1.032, 7.462], [0.821, 10.661, 5.891], [9.007, 5.668, 0.471], [11.155, 6.794, 4.065], [5.819, 5.417, 2.875], [5.704, 9.996, 6.583], [4.919, 0.765, 5.639], [7.792, 2.357, 8.598], [4.119, 9.153, 9.105], [5.196, 6.381, 8.015], [8.716, 9.322, 10.451], [2.155, 7.801, 9.923], [7.953, 4.635, 5.647], [9.334, 8.64, 4.357], [5.921, 3.244, 1.438], [1.479, 4.141, 3.995], [9.482, 6.048, 6.683], [4.886, 10.076, 4.363], [4.551, 6.421, 0.782], [4.75, 7.777, 3.066], [1.5, 8.777, 4.631]], "P": [[0.241, 10.08, 2.079], [2.701, 9.21, 9.419], [0.559, 5.016, 9.834], [10.749, 0.754, 8.721], [2.587, 5.05, 4.22], [9.001, 4.697, 10.513]], "Si": [[5.716, 8.994, 3.489], [5.493, 10.598, 0.985], [7.013, 3.308, 5.488], [6.62, 4.043, 2.643], [1.652, 10.894, 7.249], [10.088, 9.074, 9.652], [7.675, 2.113, 10.17], [8.783, 2.273, 7.332], [6.979, 9.457, 7.395], [10.567, 6.798, 7.592], [4.594, 6.33, 2.377], [4.148, 3.763, 6.448], [0.987, 7.32, 5.117], [7.62, 10.48, 10.119], [10.06, 7.681, 3.28]]}}, "structure_relaxed_by_dft": {"cubic_cell_side_angstrom": 11.29, "positions_angstrom": {"B": [[5.959, 7.222, 8.875], [8.162, 8.763, 5.005], [0.908, 10.015, 4.681], [5.228, 10.679, 5.596], [4.84, 6.364, 10.786], [0.898, 7.542, 10.475], [3.856, 1.105, 6.35], [4.381, 5.455, 8.634], [5.811, 2.105, 0.697], [9.017, 4.806, 6.537], [8.733, 5.599, 1.783], [2.633, 10.066, 0.611]], "O": [[1.712, 9.768, 1.59], [3.417, 2.371, 6.496], [7.012, 8.499, 4.312], [1.634, 4.114, 9.75], [0.155, 5.788, 8.513], [8.405, 3.361, 10.966], [6.114, 2.191, 10.645], [3.761, 4.564, 7.814], [0.917, 0.757, 8.106], [5.48, 0.916, 1.276], [10.756, 10.94, 1.2], [5.788, 3.528, 6.468], [10.5, 4.357, 10.328], [7.912, 2.047, 6.002], [2.242, 10.165, 10.561], [11.264, 8.514, 10.648], [10.582, 1.692, 9.814], [6.236, 10.236, 10.893], [2.276, 6.354, 5.15], [6.192, 9.797, 2.165], [10.535, 10.519, 9.003], [0.429, 10.618, 3.536], [0.658, 6.249, 10.861], [1.773, 9.587, 8.19], [3.21, 5.664, 2.966], [6.612, 3.147, 3.956], [8.13, 4.503, 2.295], [9.085, 6.674, 2.529], [9.953, 8.008, 8.501], [10.917, 8.62, 2.251], [4.165, 5.468, 9.992], [7.471, 10.553, 8.513], [8.176, 9.195, 6.3], [6.798, 8.099, 8.277], [8.182, 0.662, 10.607], [0.38, 7.494, 6.6], [8.359, 5.337, 9.317], [3.12, 0.052, 6.837], [5.84, 7.142, 10.253], [3.898, 4.578, 5.088], [3.92, 10.159, 0.953], [9.567, 3.714, 7.18], [9.849, 1.037, 7.482], [0.783, 10.658, 5.876], [8.991, 5.681, 0.429], [11.196, 6.766, 4.072], [5.816, 5.44, 2.844], [5.722, 9.956, 6.626], [5.008, 0.755, 5.722], [7.797, 2.351, 8.591], [4.113, 9.127, 9.104], [5.244, 6.364, 8.072], [8.73, 9.35, 10.484], [2.117, 7.802, 9.873], [7.982, 4.655, 5.653], [9.368, 8.595, 4.371], [5.903, 3.24, 1.446], [1.571, 4.109, 4.132], [9.504, 6.066, 6.705], [4.909, 10.096, 4.407], [4.489, 6.496, 0.813], [4.746, 7.798, 3.118], [1.49, 8.785, 4.612]], "P": [[0.227, 10.059, 2.061], [2.694, 9.202, 9.395], [0.537, 5.039, 9.832], [10.773, 0.751, 8.73], [2.639, 5.072, 4.302], [8.979, 4.724, 10.485]], "Si": [[5.719, 9.022, 3.505], [5.474, 10.612, 0.969], [7.046, 3.326, 5.489], [6.61, 4.057, 2.631], [1.643, 10.908, 7.214], [10.1, 9.102, 9.684], [7.664, 2.125, 10.167], [8.804, 2.278, 7.334], [7.012, 9.434, 7.425], [10.585, 6.834, 7.599], [4.581, 6.363, 2.404], [4.206, 3.781, 6.489], [0.993, 7.333, 5.126], [7.631, 10.501, 10.135], [10.094, 7.649, 3.284]]}}, "run_times": ["melt and quench on the learned potential PET-MAD-S 1.6 (with VASP's single points, to correct its pressure), 6 runs (96 to 102 atoms): 6,543 to 8,197 s each on 4 vCPUs (AMD EPYC).", "r²SCAN+rVV10 relaxation in VASP, 6 runs (96 to 102 atoms): 284 to 1,042 s each on 16 vCPUs (AMD EPYC).", "r²SCAN response to a field in VASP, 4 runs (96 to 102 atoms): 944 to 1,273 s each on 16 vCPUs (AMD EPYC, Intel Xeon).", "r²SCAN response to a field in VASP (again, by damped steps, as the Born charges had missed their sum rule), 3 runs (96 to 102 atoms): 1,661 to 2,185 s each on 16 vCPUs (AMD EPYC).", "r²SCAN+rVV10 force constants in VASP, 4 runs (96 to 102 atoms): 457 to 783 s each on 16 vCPUs (AMD EPYC, Intel Xeon).", "r²SCAN+rVV10 elastic constants in VASP, 5 runs (96 to 102 atoms): 781 to 1,313 s each on 16 vCPUs (AMD EPYC, Intel Xeon).", "HSE06 levels in VASP, 4 runs (96 to 102 atoms): 117 to 226 s each on 16 vCPUs (AMD EPYC, Intel Xeon).", "r²SCAN optical spectrum in VASP, 4 runs (96 to 102 atoms): 350 to 561 s each on 16 vCPUs (AMD EPYC, Intel Xeon).", "r²SCAN+rVV10 elastic constants in VASP, with no result: 808 s on 16 vCPUs (Intel Xeon)."]}